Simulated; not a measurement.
{"title": "Co-reactant's ligand exchange, on hydroxylated β-Ga₂O₃(010), with 5.8 terminal OH and 5.8 bridging OH per nm²: first In(NMe₂)₃ monomer binds at O–H and loses NMe₂ as HNMe₂; and in this step H₂O replaces the grafted group's NMe₂ with OH, releasing HNMe₂", "sort": "co-reactant's ligand exchange", "process": "Steps of this sort occur in a co-reactant's half-cycle of atomic layer deposition. These molecules and this surface are one of many combinations that were calculated for comparison, and need not be a working process.", "equation": "O–In(NMe₂)₂* + H₂O → O–In(NMe₂)(OH)* + HNMe₂", "notation": "A star marks what is bound to the surface. The atoms before a grafted atom count the surface's hydrogens that its ligands have taken, and it may be bonded to more. NMe₂ is dimethylamido.", "surface": "hydroxylated β-Ga₂O₃(010), with 5.8 terminal OH and 5.8 bridging OH per nm², carrying the product of O–H* + In(NMe₂)₃ → O–In(NMe₂)₂* + HNMe₂. Its In atom is bonded to one O and two OH of the face's own", "molecules": ["In(NMe₂)₃, tris(dimethylamido)indium", "H₂O, water", "HNMe₂, dimethylamine"], "series": [{"series": "on several surfaces: first In(NMe₂)₃ monomer binds at X–H and loses NMe₂ as HNMe₂; and in this step H₂O replaces the grafted group's NMe₂ with OH, releasing HNMe₂", "what_changes": "the surface", "here": "hydroxylated β-Ga₂O₃(010), with 5.8 terminal OH and 5.8 bridging OH per nm²"}, {"series": "on hydroxylated β-Ga₂O₃(010), with 5.8 terminal OH and 5.8 bridging OH per nm²: first M(NMe₂)₃ binds at O–H and loses NMe₂ as HNMe₂; and in this step H₂O replaces the grafted group's NMe₂ with OH, releasing HNMe₂", "what_changes": "the central atom M", "here": "In"}, {"series": "on hydroxylated β-Ga₂O₃(010), with 5.8 terminal OH and 5.8 bridging OH per nm²: first InL₃ binds at O–H and loses L as HL; and in this step H₂O replaces the grafted group's L with OH, releasing HL", "what_changes": "the ligand L", "here": "NMe₂"}], "method": {"slab": "The slab was cut from the bulk crystal, with 6 planes, of which the lowest 2 are held. Water was split on it, at places that were sought with the learned potential PET-MAD and ranked in r²SCAN+rVV10. Its back has the same ending, which is held too. The cell has r²SCAN+rVV10's own lattice constants. For this record DFT relaxed all but the 64 held atoms of the slab's 186 (Ga₄₈InC₄H₄₃N₂O₈₈), in a periodic cell of 11.59 by 12.21 Å at 104° (1.37 nm²) that is 30 Å high.", "dft": "Plane-wave PAW DFT in our DFT code, with a cutoff of 540 eV (around which the plane waves fade out), the Γ point alone, Gaussian smearing of 0.01 eV and a dipole correction. Each gas is one molecule in a box, at the same cutoff. Structures were converged on r²SCAN+rVV10's own forces, to 0.03 eV/Å unless a doubt says otherwise, by our optimiser, in which a learned potential only chooses the next point. Each energy is then a single point with a search for lower electronic states, magnetic ones included. The values in HSE06-D3(BJ), rev-vdW-DF2, RPBE and ωB97M-V are such single points on r²SCAN+rVV10's structures, and not those methods' own minima or saddles. RPBE has no dispersion term, so can put a state that dispersion binds, as it does a large adsorbed molecule, far too high.", "search": "Paths were searched with the potential PET-MAD (PET-MAD-S 1.6, learned from r²SCAN without spin), with D3(BJ) added. From 6 choices of reacting atoms it relaxed 198 poses with the bonds half made, tried to climb from 32 of them to saddles, and drove the bonds from 20 other starts, and found 20 paths, repeats included. The choices were of these sorts: at the grafted In, with the molecule's hydrogen going straight to the NMe₂; at the grafted In, with the molecule's proton passed on by an OH bonded to two Ga; at the grafted In, with the molecule's proton passed on by an OH bonded to one Ga; at the grafted In, with the molecule's proton passed on by an OH bonded to one Ga and one In. A second learned potential made 150 further searches for saddles and relaxed 200 poses of the adsorbed gas. 4 of the lowest paths were then tried in DFT. The record gives one that runs downhill from the gas if there is one, and otherwise the lowest, preferring those without side reactions. Each saddle has a negative curvature in DFT, and was followed down on both sides. A lower path, or another reaction altogether, may exist. Any barrier between the gas and the path's start wasn't searched for in DFT.", "zero_point_terms": "They are harmonic, from the vibrations of 19 atoms at and around the reacting bonds, with all the others held. Each is for r²SCAN+rVV10's own states, and needn't suit a method whose value is between others.", "warnings": "The optimiser's points go through the program's interface for dynamics, which can warn of a trajectory's energy whenever the search jumps to an unrelated structure. A real change of electronic state at a given structure shows against its single point, and is then listed as a doubt."}, "known_errors": ["This sort of step missed our check against measurements. Against 4 measured apparent activation energies, of silanes with silica's OH and of water with Al–CH₃, with zero-point terms added, r²SCAN+rVV10 was off by 0.27 eV on average (31% of their mean size), and too low in 2. On the same structures the error was 0.26 eV (30%) in HSE06-D3(BJ), 0.28 eV (33%) in rev-vdW-DF2, 0.48 eV (56%) in RPBE. Of 5 differences over 0.3 eV between those cases, r²SCAN+rVV10 had the right sign in 3, and was off by 0.45 eV (55%) on average. One reference was measured in supercritical CO₂, and one is our slope through two measured rates. No barrier of a metal precursor, or on a nitride, was checked. As a rough test of energies, one molecule's ligand exchanges in r²SCAN+rVV10 released this share of a whole cycle's measured heat, which includes the film's condensation: 72% for Al₂O₃.", "In 97 random steps of this kind, searched with one potential, a second search with twice the tries found a path more than 0.1 eV lower, or one with no barrier, in 16, where barriers averaged 0.9 eV. Three slower ones hadn't ended, and neither search can find a mechanism that wasn't among its routes.", "On our structures, mostly of non-metals, VASP's single points repeated 133 of r²SCAN+rVV10's barriers to 0.008 eV on average (1% of their mean size), and 159 reaction energies to 0.012 eV (1%). A finer k-mesh moved such values by under 0.01 eV on average (under 1%), and by 0.17 eV at most.", "Energies are electronic ones, extrapolated to no smearing, with no zero-point, thermal or entropy terms and no spin–orbit coupling. They hold for this slab and coverage, and the slab's size wasn't varied for this case."], "doubts": ["Some of these results are doubtful; see the notes after them."], "reacting_bonds": {"site_and_mechanism": "at the grafted In, with the molecule's hydrogen going straight to the NMe₂", "bonds_to_form": ["H188–N179", "In168–O187"], "bonds_to_break": ["O187–H188"], "bonds_free_to_break_or_stay": ["In168–N179"]}, "outcome": "One saddle was found on the path. The path's largest rise is from the path's start to the products apart.", "values": [{"quantity": "barrier, for a later part of the step", "definition": "The energy of the saddle less that of the path's start.", "eV": {"r²SCAN+rVV10": 0.04, "HSE06-D3(BJ)": 0.04, "rev-vdW-DF2": 0.03, "RPBE": -0.04, "ωB97M-V": 0.03}, "agreement": "The slab's 4 methods with dispersion span 0.01 eV. RPBE, without dispersion, has the opposite sign to r²SCAN+rVV10.", "zero_point_term_to_add_eV": {"r²SCAN+rVV10": -0.01}}, {"quantity": "saddle's energy from the gas, for a later part of the step", "definition": "The energy of the saddle less that of the reactants apart. It's negative where the saddle lies below the gas's level.", "eV": {"r²SCAN+rVV10": -1.24, "HSE06-D3(BJ)": -1.01, "rev-vdW-DF2": -1.06, "RPBE": -0.36, "ωB97M-V": -1.17}, "agreement": "The slab's 4 methods with dispersion agree on the sign, and span 0.23 eV, or 19% of r²SCAN+rVV10's value. RPBE, without dispersion, has the same sign as r²SCAN+rVV10.", "zero_point_term_to_add_eV": {"r²SCAN+rVV10": 0.2}}, {"quantity": "reverse barrier, for a part of the step", "definition": "The energy of the saddle less that of the path's end.", "eV": {"r²SCAN+rVV10": 0.01, "HSE06-D3(BJ)": 0.0, "rev-vdW-DF2": 0.01, "RPBE": 0.05, "ωB97M-V": 0.0}, "agreement": "The slab's 4 methods with dispersion span 0.01 eV.", "zero_point_term_to_add_eV": {"r²SCAN+rVV10": -0.02}}, {"quantity": "largest rise, with further reactions", "definition": "Each method's own largest rise from one state to a later one, between the reactants and the products, among the states that it calculated. In r²SCAN+rVV10 it's from the path's start to the products apart. It isn't that of the equation as written, since other bonds have changed too (in the surface after the step, Ga126–N170 parted).", "eV": {"r²SCAN+rVV10": 1.29, "HSE06-D3(BJ)": 1.14, "rev-vdW-DF2": 1.06, "RPBE": 0.05, "ωB97M-V": 1.26}, "agreement": "The slab's 4 methods with dispersion span 0.23 eV, or 18% of r²SCAN+rVV10's value.", "zero_point_term_to_add_eV": {"r²SCAN+rVV10": -0.07}}, {"quantity": "adsorption energy", "definition": "The energy of the adsorbed complex less that of the reactants apart. It's negative where the gas binds, before it reacts. Only places near the reacting sites were searched.", "eV": {"r²SCAN+rVV10": -0.84, "HSE06-D3(BJ)": -0.67, "rev-vdW-DF2": -0.71, "RPBE": 0.04, "ωB97M-V": -0.74}, "agreement": "The slab's 4 methods with dispersion agree on the sign, and span 0.17 eV, or 20% of r²SCAN+rVV10's value. RPBE, without dispersion, has the opposite sign to r²SCAN+rVV10.", "zero_point_term_to_add_eV": {"r²SCAN+rVV10": 0.15}}, {"quantity": "reaction energy, with further reactions", "definition": "The energy of the products apart less that of the reactants apart. It's negative where the step releases energy. The surface after was relaxed from this path's end, and may not be in its lowest form. It isn't that of the equation as written, since other bonds have changed too (in the surface after the step, Ga126–N170 parted).", "eV": {"r²SCAN+rVV10": 0.01, "HSE06-D3(BJ)": 0.09, "rev-vdW-DF2": -0.03, "RPBE": -0.35, "ωB97M-V": 0.06}, "agreement": "The slab's 4 methods with dispersion lie on both sides of zero, and span 0.12 eV.", "zero_point_term_to_add_eV": {"r²SCAN+rVV10": 0.13}}, {"quantity": "reaction energy to the lowest product found", "definition": "The same equation's energy, to the lowest product of a separate search over sites and conformers, which a learned potential proposed and DFT relaxed. No path to that product was calculated. This case's series take this value. Its route or site, before it relaxed: at the grafted In, with the molecule's hydrogen going straight to the NMe₂. In it Ga126 is bonded to O131, O153, O187, O106, O138 and O114; In168 is bonded to N179, O135, O187, O152 and O154; O187 is bonded to H189, Ga126 and In168.", "eV": {"r²SCAN+rVV10": -0.7, "HSE06-D3(BJ)": -0.68, "rev-vdW-DF2": -0.66, "RPBE": -1.34, "ωB97M-V": -0.65}, "agreement": "The slab's 4 methods with dispersion agree on the sign, and span 0.05 eV, or 7% of r²SCAN+rVV10's value. RPBE, without dispersion, has the same sign as r²SCAN+rVV10."}, {"quantity": "reaction energy before anything leaves", "definition": "The energy of the path's end less that of the reactants apart.", "eV": {"r²SCAN+rVV10": -1.25, "HSE06-D3(BJ)": -1.01, "rev-vdW-DF2": -1.07, "RPBE": -0.4, "ωB97M-V": -1.17}, "agreement": "The slab's 4 methods with dispersion agree on the sign, and span 0.24 eV, or 19% of r²SCAN+rVV10's value. RPBE, without dispersion, has the same sign as r²SCAN+rVV10.", "zero_point_term_to_add_eV": {"r²SCAN+rVV10": 0.22}}, {"quantity": "desorption energy of what leaves, with further reactions", "definition": "The energy of the products apart less that of the path's end. It includes the surface's relaxation afterwards, and no barrier to it was searched for. It isn't that of the equation as written, since other bonds have changed too (in the surface after the step, Ga126–N170 parted).", "eV": {"r²SCAN+rVV10": 1.26, "HSE06-D3(BJ)": 1.1, "rev-vdW-DF2": 1.04, "RPBE": 0.05, "ωB97M-V": 1.23}, "agreement": "The slab's 4 methods with dispersion agree on the sign, and span 0.22 eV, or 17% of r²SCAN+rVV10's value. RPBE, without dispersion, has the same sign as r²SCAN+rVV10.", "zero_point_term_to_add_eV": {"r²SCAN+rVV10": -0.09}}], "notes": ["No rate is given, since the barrier or the vibrations that were calculated don't support one."], "states": {"about": "All of these are r²SCAN+rVV10's, unless a key names another method. An atom's number is its place in the cell, and a bonded neighbour is any atom within about 1.3 times the sum of the covalent radii, which at a saddle can be a mere contact. Energies count from the surface before the step, with any arriving gas far away. An imaginary wavenumber is from DFT's curvature along a direction that the optimiser's model gave, so its size is a lower limit. Stiff vibrations are the harmonic ones above 1300 cm⁻¹, of the atoms around the reacting bonds alone. A slab's gap and edges are those of the whole thin slab at its k-points, surface states and underside included, so they aren't the material's own. Where a molecule has no bound empty level, its LUMO is a state of its box. The dipole is the whole cell's, and is positive where its positive end is on top.", "in_order": [{"state": "the surface before the step", "is": "a minimum", "lengths_Å": {"In168–N179": 2.09}, "bonded_neighbours_Å": {"In168": "N179 2.09, N170 2.24, O135 2.09, O152 2.21, O154 2.24", "N179": "C180 1.45, C178 1.45, In168 2.09"}, "bader_charges_e": {"In168": 1.85, "N179": -1.17}, "gap_eV": {"r²SCAN+rVV10": 1.41, "HSE06-D3(BJ)": 2.43}, "band_edges_from_the_vacuum_eV": {"r²SCAN+rVV10": {"highest_filled": -4.68, "lowest_empty": -3.26}, "HSE06-D3(BJ)": {"highest_filled": -5.34, "lowest_empty": -2.91}}, "dipole_e_Å": 0.1}, {"state": "the arriving gas", "is": "a molecule of H₂O", "lengths_Å": {"O187–H188": 0.96}, "stiff_vibrations_per_cm": [1642, 3811, 3913], "bonded_neighbours_Å": {"O187": "H188 0.96, H189 0.96", "H188": "O187 0.96"}, "bader_charges_e": {"O187": -1.13, "H188": 0.57}, "homo_lumo_gap_eV": {"r²SCAN+rVV10": 7.22, "HSE06-D3(BJ)": 7.97}}, {"state": "the adsorbed complex", "is": "a minimum off the path, the lowest that was found with the gas whole, which may lie at another site", "energy_eV": -0.84, "lengths_Å": {"O187–H188": 0.99, "O187–Ga127": 2.15, "H189–O139": 1.72}, "bonded_neighbours_Å": {"Ga127": "O129 1.91, O135 1.91, O154 1.94, O107 1.98, O112 2.03, O187 2.15", "O139": "H150 1.00, Ga144 1.91, Ga119 2.05", "O187": "H188 0.99, H189 0.99, Ga127 2.15", "H188": "O187 0.99", "H189": "O187 0.99"}, "bader_charges_e": {"Ga127": 2.03, "O139": -1.3, "O187": -1.26, "H188": 0.63, "H189": 0.63, "sum over the atoms from the gas": -0.01}, "gap_eV": {"r²SCAN+rVV10": 1.44, "HSE06-D3(BJ)": 2.46}, "dipole_e_Å": 0.1, "other_bonds_since_the_reactants": "Ga127–O187 formed"}, {"state": "the path's start", "is": "a minimum", "energy_eV": -1.28, "lengths_Å": {"H188–N179": 1.06, "In168–O187": 3.09, "O187–H188": 1.67, "In168–N179": 2.25}, "bonded_neighbours_Å": {"In168": "O135 2.02, O154 2.21, O152 2.25, N170 2.14, N179 2.25", "N179": "H188 1.06, C178 1.47, C180 1.47, In168 2.25", "O187": "H189 0.96, Ga127 1.92", "H188": "N179 1.06"}, "bader_charges_e": {"In168": 1.85, "N179": -1.15, "O187": -1.29, "H188": 0.5, "sum over the atoms from the gas": -0.22}, "gap_eV": {"r²SCAN+rVV10": 3.42, "HSE06-D3(BJ)": 4.51}, "dipole_e_Å": 0.86, "other_bonds_since_the_reactants": "Ga127–O187 formed"}, {"state": "the saddle", "is": "a saddle", "energy_eV": -1.24, "lengths_Å": {"H188–N179": 1.04, "In168–O187": 2.74, "O187–H188": 1.8, "In168–N179": 2.28}, "angles_deg": {"O187–H188–N179": 147, "In168–N179–H188": 86, "H188–O187–In168": 61, "N179–In168–O187": 65}, "imaginary_wavenumber_per_cm": 37, "bonded_neighbours_Å": {"In168": "O135 2.02, O154 2.20, O152 2.27, N170 2.16, N179 2.28", "N179": "H188 1.04, C178 1.47, C180 1.47, In168 2.28", "O187": "H189 0.96, Ga127 1.94", "H188": "N179 1.04"}, "bader_charges_e": {"In168": 1.87, "N179": -1.14, "O187": -1.28, "H188": 0.47}, "gap_eV": {"r²SCAN+rVV10": 3.4, "HSE06-D3(BJ)": 4.44}, "dipole_e_Å": 0.92, "other_bonds_since_the_reactants": "Ga127–O187 formed"}, {"state": "the path's end", "is": "a minimum", "energy_eV": -1.25, "lengths_Å": {"H188–N179": 1.03, "In168–O187": 2.41, "O187–H188": 1.98, "In168–N179": 2.31}, "bonded_neighbours_Å": {"In168": "O135 2.03, O154 2.21, O152 2.28, O187 2.41, N170 2.19, N179 2.31", "N179": "H188 1.03, C178 1.47, C180 1.47, In168 2.31", "O187": "H189 0.97, Ga127 1.98, In168 2.41", "H188": "N179 1.03"}, "bader_charges_e": {"In168": 1.88, "N179": -1.11, "O187": -1.28, "H188": 0.44}, "gap_eV": {"r²SCAN+rVV10": 3.29, "HSE06-D3(BJ)": 4.31}, "dipole_e_Å": 0.95, "other_bonds_since_the_reactants": "Ga127–O187 formed"}, {"state": "the surface after the step", "is": "a minimum", "lengths_Å": {"In168–O187": 2.17}, "stiff_vibrations_per_cm": [3693, 3795, 3812], "bonded_neighbours_Å": {"In168": "O135 2.05, O187 2.17, O154 2.25, O152 2.28, N170 2.07", "O187": "H189 0.97, Ga127 2.04, In168 2.17"}, "bader_charges_e": {"In168": 1.83, "O187": -1.24}, "gap_eV": {"r²SCAN+rVV10": 2.25, "HSE06-D3(BJ)": 3.23}, "band_edges_from_the_vacuum_eV": {"r²SCAN+rVV10": {"highest_filled": -5.43, "lowest_empty": -3.18}, "HSE06-D3(BJ)": {"highest_filled": -6.04, "lowest_empty": -2.81}}, "dipole_e_Å": 0.19, "other_bonds_since_the_reactants": "Ga127–O187 formed, and Ga126–N170 parted"}, {"state": "the leaving gas", "is": "a molecule of C₂H₇N", "lengths_Å": {"H188–N179": 1.01}, "bonded_neighbours_Å": {"N179": "H188 1.01, C180 1.45, C178 1.45", "H188": "N179 1.01"}, "bader_charges_e": {"N179": -1.03, "H188": 0.34}, "homo_lumo_gap_eV": {"r²SCAN+rVV10": 5.15, "HSE06-D3(BJ)": 5.61}}]}, "structures": {"about": "Positions in Å of the reacting groups and the atoms that hold them, with the vacuum along +z. The slab is periodic in its plane, so two bonded atoms may be printed a cell apart. The minima and saddles are r²SCAN+rVV10's.", "the path's start": "Ga127 5.61 7.89 15.67; O135 5.61 5.96 15.51; O152 4.29 4.07 17.13; O154 6.89 7.48 17.19; In168 6.03 5.46 17.42; N170 7.76 4.25 17.76; C178 5.66 6.90 20.25; N179 4.86 6.36 19.13; C180 3.66 5.67 19.62; H181 5.07 7.61 20.83; H182 5.97 6.08 20.91; H183 6.55 7.40 19.87; H184 3.94 4.75 20.14; H185 3.11 6.31 20.31; H186 3.03 5.41 18.77; O187 4.33 8.02 17.10; H188 4.55 7.15 18.50; H189 3.45 8.27 16.80", "the saddle": "Ga127 5.64 7.86 15.66; O135 5.69 5.94 15.49; O152 4.26 4.16 17.15; O154 6.98 7.51 17.18; In168 6.03 5.55 17.44; N170 7.74 4.26 17.74; C178 5.93 6.87 20.41; N179 5.07 6.30 19.37; C180 3.97 5.51 19.95; H181 5.37 7.54 21.06; H182 6.35 6.07 21.02; H183 6.75 7.42 19.95; H184 4.37 4.61 20.43; H185 3.43 6.09 20.70; H186 3.29 5.20 19.16; O187 4.40 7.72 17.14; H188 4.66 7.06 18.79; H189 3.54 7.41 16.83", "the path's end": "Ga127 5.67 7.84 15.65; O135 5.76 5.94 15.47; O152 4.22 4.19 17.17; O154 7.03 7.55 17.17; In168 5.96 5.63 17.47; N170 7.68 4.30 17.73; C178 6.01 6.82 20.54; N179 5.12 6.20 19.55; C180 4.18 5.26 20.17; H181 5.43 7.41 21.27; H182 6.55 6.05 21.08; H183 6.73 7.48 20.05; H184 4.73 4.40 20.55; H185 3.64 5.73 20.99; H186 3.47 4.92 19.41; O187 4.46 7.49 17.17; H188 4.60 6.94 19.07; H189 3.63 7.12 16.83"}, "notes_on_the_results": {"doubts": ["At the path's start O187–H188 parted already. No saddle was located for that, and one may lie higher.", "By the surface after the step, Ga126–N170 parted too. The equation doesn't show that, and the energies include it.", "One of the potential's lowest adsorbed complexes reacted as DFT relaxed it, by this step or another, so there may be a way with no barrier, or a deeper well before the saddle.", "This path's product lies 0.7 eV above the lowest that was found in r²SCAN+rVV10, so the rise to it is this path's alone, and the step's may be far lower.", "The barrier counts from the path's start, in which a bond has already changed, and which lies 0.44 eV below the whole adsorbed gas."]}, "run_times": ["search for the lowest product with the learned potential PET-MAD and D3(BJ), 2 runs (189 to 196 atoms): 874 to 1,079 s each on 16 vCPUs (AMD EPYC, Intel Xeon).", "first guesses at the step's saddles with the learned potential PET-MAD and D3(BJ), 2 runs (189 to 196 atoms): 549 to 826 s each on 16 vCPUs (AMD EPYC, Intel Xeon).", "relaxations with a learned potential, and not DFT, 3 runs (179 to 189 atoms): 33 to 59 s each on one shared H100.", "checks of the proposed structures with the learned potential PET-MAD and D3(BJ), 3 runs (189 to 196 atoms): 63 to 358 s each on 8 vCPUs (AMD EPYC, Intel Xeon).", "r²SCAN+rVV10 relaxation in our DFT code, with the learned potential PET-MAD choosing the steps, 15 runs (168 to 189 atoms): 39 to 310 s each on 16 vCPUs (AMD EPYC, Intel Xeon).", "r²SCAN+rVV10 single point in our DFT code, with a search for lower electronic states, 18 runs (168 to 189 atoms): 55 to 286 s each on 16 vCPUs (AMD EPYC, Intel Xeon).", "r²SCAN+rVV10 relaxation of a molecule in our DFT code, with the learned potential PET-MAD choosing the steps (28 atoms): 374 s on 16 vCPUs (Intel Xeon).", "r²SCAN+rVV10 single point of a molecule in our DFT code, with a search for lower electronic states (28 atoms): 30 s on 16 vCPUs (AMD EPYC).", "search for the step's paths with the learned potential PET-MAD and D3(BJ) (189 atoms): 13,061 s on 16 vCPUs (AMD EPYC).", "searches for saddles and their ends with a learned potential, and not DFT, 3 runs (189 atoms): 36 to 392 s each on one shared H100.", "turning groups about their bonds, with no energies: 4 s on 4 vCPUs (AMD EPYC).", "r²SCAN+rVV10 relaxation of a molecule in our DFT code, with the learned potential PET-MAD choosing the steps, 3 runs (3 to 10 atoms): 12 to 30 s each on 8 vCPUs (AMD EPYC).", "r²SCAN+rVV10 single point of a molecule in our DFT code, with a search for lower electronic states, 3 runs (3 to 10 atoms): 15 to 22 s each on 8 vCPUs (AMD EPYC).", "r²SCAN+rVV10 search for saddles and their ends in our DFT code, with the learned potential PET-MAD choosing the steps (189 atoms): 3,763 s on 16 vCPUs (Intel Xeon).", "rev-vdW-DF2 single point in our DFT code, with a search for lower electronic states, 3 runs (179 to 189 atoms): 68 to 143 s each on 16 vCPUs (AMD EPYC, Intel Xeon).", "RPBE single point in our DFT code, with a search for lower electronic states, 3 runs (179 to 189 atoms): 50 to 57 s each on 16 vCPUs (AMD EPYC).", "HSE06-D3(BJ) single point in our DFT code, with a search for lower electronic states, 3 runs (179 to 189 atoms): 19 to 25 s each on one H100.", "ωB97M-V single point in our DFT code, with a search for lower electronic states, 3 runs (179 to 189 atoms): 39 to 50 s each on one H100.", "rev-vdW-DF2 single point of a molecule in our DFT code, with a search for lower electronic states, 2 runs (3 to 10 atoms): 11 to 17 s each on 8 vCPUs (AMD EPYC).", "RPBE single point of a molecule in our DFT code, with a search for lower electronic states, 2 runs (3 to 10 atoms): 6 to 11 s each on 8 vCPUs (AMD EPYC).", "HSE06-D3(BJ) single point of a molecule in our DFT code, with a search for lower electronic states, 2 runs (3 to 10 atoms): 12 to 21 s each on 8 vCPUs (AMD EPYC).", "ωB97M-V single point of a molecule in our DFT code, with a search for lower electronic states, 2 runs (3 to 10 atoms): 34 to 52 s each on 8 vCPUs (AMD EPYC).", "rev-vdW-DF2 single points on 4 structures in our DFT code, with a search for lower electronic states (189 atoms): 400 s on 16 vCPUs (Intel Xeon).", "RPBE single points on 4 structures in our DFT code, with a search for lower electronic states (189 atoms): 328 s on 16 vCPUs (Intel Xeon 6975P-C).", "HSE06-D3(BJ) single points on 4 structures in our DFT code, with a search for lower electronic states (189 atoms): 79 s on one H100.", "ωB97M-V single points on 4 structures in our DFT code, with a search for lower electronic states (189 atoms): 177 s on one H100.", "r²SCAN+rVV10 force constants by finite differences in our DFT code, 6 runs (179 to 189 atoms): 998 to 2,763 s each on 16 vCPUs (AMD EPYC, AMD EPYC 9755, Intel Xeon).", "r²SCAN+rVV10 force constants by finite differences in our DFT code, 2 runs (3 to 10 atoms): 35 to 159 s each on 8 vCPUs (AMD EPYC)."]}